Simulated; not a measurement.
{"formula": "Ta2FeIr9", "space_group": "P4/mmm", "property": "magnetocrystalline anisotropy and orbital moments", "method": {"name": "r²SCAN with spin–orbit coupling, in the projected form, by second variation, summed by tetrahedra", "program": "dft", "known_error": "On 20 ferromagnetic metals in our tests, given their measured structures and orders, it had the measured easy direction for 16 and the anisotropy constant within a factor of two for 10, but another order can reverse its sign. r²SCAN has no unique form for spins that can tilt. On 60 random magnets with small cells, in the DFT code but with smearing, older PAW data and coarser k-meshes, the spin–orbit part in its multicollinear form, which we trust less, differed from the projected form's by a median of 21%, and had the other sign for 6. In the projected form, second variation came within 10% of self-consistent runs for 56 of the 58 of those that had both."}, "notes": ["These values belong to the calculated collinear order, which may well not be the real one, and another order would have others.", "With so heavy an element, second variation can be a third off a self-consistent result.", "The anisotropy is for 0 K, and includes the dipolar energy. We haven't tested the orbital moments against measurements.", "An element's sites are numbered as they come in the structure.", "The remaining notes are on the crystal's structure and ground state.", "r²SCAN puts the magnetic metals Cr, Fe and Co too low in energy beside many of their compounds, so one that has been made can seem unstable, most of all where that element is among its competing phases.", "r²SCAN can give a metal moments that are too large, or that the real one lacks, and can choose the wrong order."], "caution": "The crystal's structure or ground state is in some doubt; see the notes after the results.", "values": {"anisotropy_constant_MJ_per_m3": -6.31, "anisotropy_energy_meV_per_magnetic_atom": -6.9, "easy_plane_at_right_angles_to": "c", "direction_is_clear_of_the_k_point_error": true, "orbital_moments_μB": {"spins along c": {"Ta": -0.008, "Fe": 0.097, "Ir1": -0.026, "Ir3": 0.011, "Ir4": 0.009}, "spins along a": {"Ta": 0.002, "Fe": 0.099, "Ir1": -0.022, "Ir3": 0.004, "Ir4": 0.012}}}, "structure": {"cell": {"a": 3.879, "c": 11.577}, "sites": [["Ta", "2g", 0, 0, 0.3285], ["Fe", "1a", 0, 0, 0], ["Ir", "1c", 0.5, 0.5, 0], ["Ir", "2e", 0, 0.5, 0.5], ["Ir", "2h", 0.5, 0.5, 0.3325], ["Ir", "4i", 0, 0.5, 0.1639]], "relaxed_in": "r²SCAN", "starting_structure": "a calculated one from the Alexandria database"}, "ground_state": {"method": "r²SCAN", "program": "dft", "energy_above_hull_meV_per_atom": 14, "magnetic_order": "antiferromagnetic", "kind_of_order_is_decided_in_this_method": false}, "notes_on_the_results": {"notes": ["In the calculated order, spins are parallel out to 10.97 Å, and opposed in all of the Fe–Fe pairs at 11.58 Å and in none at 11.64 Å. The real crystal's pattern can be another.", "Spin–orbit coupling is added to the collinear state by second variation. In r²SCAN the spin moments within atomic spheres are Fe ±3.38, Ir1 ±0.15, Ir4 ±0.13 μB.", "The spins lie in the plane at right angles to c. Along c they cost 6.86 meV per magnetic atom more, so K = −6.31 MJ/m³, to within about 0.44 from the k-points and how they are summed.", "In meV per magnetic atom, the energy along a less that along c is made of −5.82 from spin–orbit coupling in second variation with smearing, −0.95 from removing the smearing and −0.08 from the dipolar fields between the atoms (without a sample's shape). Half the change in each element's spin–orbit energy is Ta +0.09, Fe +0.02, Ir −5.43. That splits what two elements cause together equally between them, and would add up to the first part if second order were exact.", "Orbital moments are means over a site's atoms, projected on orthogonalised (Löwdin) atomic orbitals, in second variation, and positive where parallel to the atom's spin.", "The dipolar part is summed over the spin density of the run without spin–orbit coupling. It leaves out each atom's field on itself, taking an atom to be all the points that lie nearest to it.", "In its projected form, r²SCAN sees the spin density only along the direction that is being tested, so a tilt of the spins away from that direction has no exchange field.", "The finest k-mesh has 4,374 points. The directions' energies are summed on it by tetrahedra, which have no smearing but converge more slowly with the k-mesh. The density, the spin and orbital moments and the elements' shares have a Gaussian smearing of 0.1 eV. The PAW data and the cutoff, of 627 eV, are the defaults of the DFT code.", "The remaining notes are on the crystal's structure and ground state.", "The magnetic order is undecided, since the lowest states are too close to rank with confidence."]}, "run_times": {"this_property": ["r²SCAN single point (24 atoms, 162 k-points, spin-polarised): 42 s on 16 vCPUs (Intel Xeon).", "NumPy and SciPy, dipolar sum over the spin density: 27 s on 16 vCPUs (Intel Xeon).", "r²SCAN single point with force-theorem magnetic anisotropy, continued from the converged state, 3 runs (24 atoms, 162 k-points, spin-polarised): from 2.3 min to 17 min (4,374-point k-mesh for the non-self-consistent bands) on 16 vCPUs (Intel Xeon), summing to 26 min.", "Together these used 7.3 vCPU-hours."]}}